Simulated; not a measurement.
{"step": "Ir(acac)3* → Ir(CH3C(O)CC(CH3)O)(acac)2* + H*", "covered_by": "CO*, 6 in the cell, or 3.7 a nm²", "abbreviations": {"acac": "acetylacetonate, C5H7O2"}, "face": "Ir(111)", "about": "Part of a network of reactions for the thermal atomic layer deposition of Ir on itself. The slab was cut from the crystal at rev-vdW-DF2's lattice (a = 3.859 Å), and is 11.1 Å thick, with its lowest 67% of atoms held. In rev-vdW-DF2's tests of this slab with Cl, CO and an adatom, a finer k-mesh than the energies' moved an energy of adsorption by up to 0.02 eV (1.0%), a wider cell (where the site was the same) by 0.05 eV (2.3%), and more held layers by 0.06 eV (2.9%), where the percentages are of those energies' mean size.", "method": "Plane-wave PAW DFT in our DFT code. rev-vdW-DF2 made the structures and vibrations, from starts that learned potentials proposed, and r²SCAN+rVV10, optB88-vdW and RPBE are single points on those structures. optB88-vdW is close kin to rev-vdW-DF2, so their agreement shows little. RPBE has no dispersion, so it binds large fragments too weakly, to the slab and to each other. A star marks what is adsorbed. Energies are electronic, with no zero-point energy unless they say so. PET-MAD ran with D3 dispersion. The slab is Ir150, with its lowest 100 atoms held, in a cell of 1.61 nm² by 32.5 Å, with a dipole correction. Its k-mesh is 2×2 shifted for structures and 3×3 shifted for energies, which are extrapolated from a Gaussian smearing of 0.2 eV. Each energy had a search for lower electronic states. rev-vdW-DF2's also tested for a magnet, and the other methods have spin only where it found one. In a bond or a structure the slab's atoms are marked (s) and the layer's (l), and z is from the slab's highest atom under the layer alone. Atoms count as bonded within 1.22 times the sum of their covalent radii plus 0.1 Å, and hollows of different stacking aren't told apart. Wavenumbers are with the slab held still, so by the reduced mass the stretch of a bond to one of its atoms is too low, by up to about half where that atom is much the lighter. The layer is held still too, so the stretch of a heavy atom's bond to one of its light atoms can be several times too low. The layer's copies are spectators, and whatever the equation names is added to them. Every structure has that same count, which stay whole on the slab but are arranged anew, and its energy is taken against the layer alone, as its own search arranged it, which needn't be the lowest way. What is added can squeeze the spectators into the rest of a small cell, which can cost more than on a wide face at this coverage. Only a metal atom that is added, bare or in a complex, may bond to spectators, and not if one of its ligands is their like. Any other bond to one counts as another species, and so as another step. Whether such a layer would form, or last at a process's temperature, isn't tested here. Each reactant and product is at its lowest found, in a cell of its own with the whole layer. But Ir(acac)3* was sought by landing the free molecule, so a lower form may lie behind a barrier. A path may pass through such a form, and the values still count from the given one.", "the_layer_alone_in_rev-vdW-DF2": {"copies_by_their_bonds": {"C to 1 Ir": 6}}, "search": "The learned potential PET-MAD began 18 scans and 40 guesses with the bonds half made, tried tops in 64 further arrangements of the spectators, and refined the lowest. DFT tried 3 of its lowest paths, and a lower one may exist. Moves between sites, of the spectators too, are taken to be faster than the step.", "known_errors": ["Against 15 barriers of small molecules on Ru, Rh, Ir and NiAl, derived from measurements (three are those of functionals that match molecular beams, one of them RPBE), the mean absolute error was 0.41 eV (46% of the mean size) in rev-vdW-DF2, 0.50 (55%) in r²SCAN+rVV10, 0.35 (39%) in optB88-vdW and 0.16 (18%) in RPBE. On average rev-vdW-DF2 put the 7 from the gas 0.56 eV (77%) too low, the 5 splittings on the surface 0.29 eV (31%) too low and the 3 recombinations 0.28 eV (22%) too high. In rev-vdW-DF2, 29 differences between them of over 0.2 eV (0.87 on average) were 58% off, and 86% had the right sign. So rev-vdW-DF2 missed our pass mark (0.2 eV and 25%, with differences under 50% off and 85% right in sign). RPBE met it. Trends between faces are barely tested. No measured case had a halogen, a precursor or a large ligand, or was on Mo or a silicide.", "In all 26 whole reactions that were checked against tabulated enthalpies (of metal halides, carbonyls and RuO₄), all four methods put the way from the gaseous precursor to the film too far uphill, by a mean 1.6 to 1.9 eV a molecule (47% to 57% of the mean size). Their spread doesn't show this error, and how it's shared among the steps is unknown.", "That check is of clean faces. Among spectators only two values were checked, water's binding among O on Ru and CO's barrier to burning among O on Rh (with 0.44 of a layer, against the measured 0.5), and the mean absolute error was 0.18 eV (20% of the mean size) in rev-vdW-DF2, 0.33 (37%) in r²SCAN+rVV10, 0.18 (21%) in optB88-vdW and 0.27 (30%) in RPBE. These are too few for a pass.", "A lower arrangement may exist. A fragment that is no step's reactant has seldom had such a start.", "Of 161 random states and tops on covered faces, a search twice as long from another seed found one lower by over 0.1 eV for 29 (18%), by 1.12 eV at most, and only a higher one for 25. It found one for 1 of the 2 that had none.", "In 14 random cases with no spin in the narrower cells, VASP's r²SCAN+rVV10 gave the saddles' heights over their two ends within 0.008 eV of this program's on average (1.0% of their mean size), and 0.04 eV at worst."], "outcome": "The top is a saddle that was converged on DFT's forces, with a negative curvature along its mode. DFT relaxations from its two sides gave the structures before and after it. Those could stop at 0.05 eV/Å, so either may be a shelf and no true minimum.", "top_above_the_reactants_eV": {"covered": {"rev-vdW-DF2": 0.5, "r²SCAN+rVV10": 0.55, "optB88-vdW": 0.64, "RPBE": 0.64, "range": "0.14 eV, 24% of their mean size (0.14 eV without RPBE)"}, "clean": {"rev-vdW-DF2": 0.5, "r²SCAN+rVV10": 0.5, "optB88-vdW": 0.57, "RPBE": 0.55}}, "top_above_the_free_molecule_eV": {"covered": {"rev-vdW-DF2": -1.11, "r²SCAN+rVV10": -1.91, "optB88-vdW": -1.04, "RPBE": 3.5, "range": "5.41 eV, 286% of their mean size (0.87 eV without RPBE)", "signs": "differ, but only by RPBE's"}, "clean": {"rev-vdW-DF2": -1.72, "r²SCAN+rVV10": -2.56, "optB88-vdW": -1.65, "RPBE": 2.08}}, "rise_of_the_top_from_the_clean_face_eV": {"rev-vdW-DF2": 0.62, "r²SCAN+rVV10": 0.65, "optB88-vdW": 0.61, "RPBE": 1.43, "range": "0.82 eV, 99% of their mean size (0.04 eV without RPBE)", "signs": "agree"}, "rates": {"about": "By transition-state theory, at kT/h over the highest in free energy of the top and the two sides, with no tunnelling, diffusion or count of equivalent paths. Where two fragments meet, a constant is per site, and is to be multiplied by both coverages. The adsorbate's atoms vibrate harmonically on a rigid slab, with imaginary modes and those under 50 cm⁻¹ raised to that, which understates the entropy of what is loosely bound. They leave out the layer's own vibrations and the entropy of its arrangements. The products apart have no energy here, so no rise to them is counted.", "°C": [200, 300, 400], "forward": {"rev-vdW-DF2_zero_point_change_to_the_top_eV": -0.14, "rev-vdW-DF2_prefactor_over_the_top_at_300_°C_per_s": "8.2e+12", "log10_rate_constant_per_s": {"rev-vdW-DF2": [9.0, 9.8, 10.3], "r²SCAN+rVV10": [8.4, 9.3, 9.9], "optB88-vdW": [7.5, 8.5, 9.3], "RPBE": [7.5, 8.5, 9.3], "range": [1.5, 1.3, 1.0], "range_without_RPBE": [1.5, 1.3, 1.0]}}, "from_the_gas": {"about": "Of an ideal gas that is trapped at every collision, and then either leaves or takes this step, on 15 sites a nm². It assumes a free way to where the path begins, which may be a ready hole in the layer, so the real chance may be orders of magnitude lower.", "collisions_per_site_and_s_at_10_Pa": [3600.0, 3300.0, 3100.0], "log10_chance_per_collision_if_the_way_in_is_free": {"rev-vdW-DF2": [0.0, 0.0, -0.5], "r²SCAN+rVV10": [0.0, 0.0, 0.0], "optB88-vdW": [0.0, -0.1, -1.0], "RPBE": [-45.6, -39.3, -34.9], "range": [45.6, 39.3, 34.9], "range_without_RPBE": [0.0, 0.1, 1.0]}}}, "in_rev-vdW-DF2": {"apart": {"Ir(acac)3*": "C to 1 Ir (×4); O to 1 Ir (×2)"}, "along_the_path": {"before": {"eV_against_the_top_on_the_structures_mesh": -0.42, "parting_C8–H9_Å": 1.12, "bonded": "C to 1 Ir (×4); O to 1 Ir (×2)"}, "top": {"eV_against_the_top_on_the_structures_mesh": 0.0, "parting_C8–H9_Å": 1.53, "bonded": "C to 2 Ir; H to 1 Ir; C to 1 Ir (×3); O to 1 Ir (×2)"}, "after": {"eV_against_the_top_on_the_structures_mesh": -0.41, "parting_C8–H9_Å": 2.37, "bonded": "C to 2 Ir; H to 1 Ir; C to 1 Ir (×3); O to 1 Ir (×2)"}}, "at_the_top": {"bonds_to_the_slab_Å": {"C8–Ir(s)": [2.1, 2.27], "H9–Ir(s)": [1.66], "C10–Ir(s)": [2.1], "O15–Ir(s)": [2.16], "C36–Ir(s)": [2.19], "C38–Ir(s)": [2.19], "O43–Ir(s)": [2.08]}, "own_bonds_Å": {"C2–C6": 1.49, "Ir1–O7": 2.02, "C6–O7": 1.27, "C6–C8": 1.47, "C8–C10": 1.53, "C10–C11": 1.52, "Ir1–O15": 2.07, "C10–O15": 1.45, "C16–C20": 1.5, "Ir1–O21": 2.0, "C20–O21": 1.29, "C20–C22": 1.4, "C22–C24": 1.4, "C24–C25": 1.5, "Ir1–O29": 2.0, "C24–O29": 1.28, "C30–C34": 1.5, "Ir1–O35": 2.0, "C34–O35": 1.27, "C34–C36": 1.45, "C36–C38": 1.5, "C38–C39": 1.51, "Ir1–O43": 2.11, "C38–O43": 1.45}, "bader_charge_e": -0.34, "bader_charges_e": {"Ir1": 1.56, "C2": -0.0, "C6": 0.79, "O7": -1.05, "C8": -0.21, "C10": 0.35, "C11": 0.02, "O15": -0.92, "C16": 0.03, "C20": 0.71, "O21": -1.04, "C22": -0.04, "C24": 0.73, "C25": 0.02, "O29": -1.04, "C30": 0.01, "C34": 0.78, "O35": -1.06, "C36": -0.11, "C38": 0.35, "C39": 0.03, "O43": -0.94}, "work_function_eV": {"the_layer_alone": 5.98, "with_it": 4.3}, "wavenumbers_cm-1": "812i 28 50 56 64 82 85 86 92 97 111 119 142 144 162 172 190 197 200 206 219 225 231 238 245 258 275 281 285 294 300 316 323 331 345 394 409 428 442 466 467 473 505 519 538 541 608 619 626 632 646 647 652 688 696 705 756 757 780 822 842 912 923 930 946 956 974 976 977 1004 1005 1012 1013 1017 1018 1022 1049 1055 1114 1144 1185 1190 1236 1267 1326 1328 1338 1343 1348 1351 1353 1376 1386 1393 1394 1407 1410 1412 1414 1416 1419 1422 1428 1451 1466 1511 1520 1529 1911 2864 2867 2911 2936 2939 2946 2955 2955 2971 3007 3008 3008 3011 3018 3042 3042 3055 3056 3065 3113", "to_the_nearest_spectators_Å": ["H42–O(l) 2.43", "H5–O(l) 2.62", "H31–O(l) 2.79"], "structure_Å": "Ir1 0.00 0.00 3.19; C2 -0.60 4.26 3.03; H3 -0.91 4.88 2.17; H4 0.25 4.80 3.48; H5 -1.42 4.17 3.75; C6 -0.14 2.91 2.59; O7 -0.62 1.93 3.23; C8 0.87 2.73 1.54; H9 1.55 4.10 1.61; C10 2.02 1.74 1.73; C11 3.05 2.09 2.80; H12 2.58 2.17 3.79; H13 3.83 1.32 2.84; H14 3.53 3.05 2.55; O15 1.54 0.38 1.86; C16 2.21 0.97 6.71; H17 1.98 0.88 7.77; H18 3.07 0.33 6.46; H19 2.51 2.01 6.49; C20 1.04 0.60 5.84; O21 1.33 0.53 4.59; C22 -0.22 0.39 6.42; H23 -0.30 0.55 7.49; C24 -1.39 0.00 5.75; C25 -2.68 -0.16 6.51; H26 -3.47 0.44 6.02; H27 -3.01 -1.21 6.47; H28 -2.58 0.14 7.56; O29 -1.49 -0.28 4.50; C30 1.29 -4.09 3.15; H31 2.33 -3.81 3.38; H32 0.85 -4.57 4.04; H33 1.27 -4.83 2.33; C34 0.47 -2.89 2.80; O35 0.80 -1.82 3.40; C36 -0.66 -3.05 1.91; H37 -1.01 -4.09 1.99; C38 -1.85 -2.12 1.88; C39 -2.91 -2.37 2.93; H40 -2.47 -2.26 3.94; H41 -3.73 -1.65 2.83; H42 -3.32 -3.38 2.83; O43 -1.43 -0.73 1.84; Ir(s) -0.03 2.03 -0.23; Ir(s) 1.40 4.28 -0.04; Ir(s) 2.79 1.93 -0.21; Ir(s) 1.40 -0.37 -0.16; Ir(s) 0.06 -2.80 -0.14; Ir(s) -2.64 -2.65 -0.09; Ir(s) -1.34 -0.33 -0.20; O(l) -5.49 -4.38 2.40; O(l) -3.83 4.81 2.96; O(l) 5.02 -3.19 2.95"}}, "notes": ["In RPBE the reactant lies above the free molecule at this structure, so barriers and rates from that state mean little there."], "doubts": ["The barrier to getting through the layer from the gas has no estimate here, and may be what limits this step."], "run_times": ["a search for a fragment's layers with the learned potential PET-MAD (212 atoms): 5,103 s on 16 vCPUs (AMD EPYC).", "anneals by molecular dynamics, and relaxations with a learned potential, and not DFT (162 atoms): 127 s on one shared H100.", "relaxations with a learned potential, and not DFT (162 atoms): 2 s on one shared H100.", "rev-vdW-DF2 relaxation of a slab in our DFT code, 4 runs (162 atoms): 165 to 531 s each on 16 vCPUs (AMD EPYC).", "a run of our DFT code that needed more memory, 2 runs (162 atoms): 282 to 388 s each on 16 vCPUs (AMD EPYC, Intel Xeon).", "rev-vdW-DF2 single point on a slab in our DFT code, with a search for lower electronic states, 2 runs (162 atoms): 805 to 1,127 s each on 32 vCPUs (AMD EPYC).", "a search for a fragment's poses with the learned potential PET-MAD (193 atoms): 1,381 s on 16 vCPUs (AMD EPYC).", "a search for a step's saddles with the learned potential PET-MAD, 2 runs (193 to 205 atoms): 2,074 to 3,644 s each on 16 vCPUs (AMD EPYC).", "a search for a fragment's poses among spectators with the learned potential PET-MAD (205 atoms): 1,094 s on 16 vCPUs (AMD EPYC).", "rev-vdW-DF2 search for a saddle and its ends in our DFT code, with the learned potential PET-MAD choosing the steps (205 atoms): 4,894 s on 16 vCPUs (AMD EPYC).", "r²SCAN+rVV10 single point on a slab in our DFT code, with a search for lower electronic states (162 atoms): 1,695 s on 16 vCPUs (Intel Xeon).", "optB88-vdW single point on a slab in our DFT code, with a search for lower electronic states (162 atoms): 290 s on 16 vCPUs (AMD EPYC).", "RPBE single point on a slab in our DFT code, with a search for lower electronic states (162 atoms): 220 s on 16 vCPUs (AMD EPYC).", "rev-vdW-DF2 single point on a slab in our DFT code, with a search for lower electronic states (162 atoms): 399 s on 16 vCPUs (Intel Xeon).", "a run of our DFT code that needed more memory (205 atoms): 1,053 s on 32 vCPUs (AMD EPYC).", "rev-vdW-DF2 single point on a slab in our DFT code, with a search for lower electronic states (205 atoms): 1,021 s on 60 vCPUs (AMD EPYC).", "r²SCAN+rVV10 single point on a slab in our DFT code, with a search for lower electronic states (205 atoms): 732 s on 32 vCPUs (AMD EPYC).", "optB88-vdW single point on a slab in our DFT code, with a search for lower electronic states (205 atoms): 258 s on 32 vCPUs (AMD EPYC).", "RPBE single point on a slab in our DFT code, with a search for lower electronic states (205 atoms): 177 s on 32 vCPUs (AMD EPYC).", "rev-vdW-DF2 force constants of an adsorbate by finite differences in our DFT code, 8 runs (205 atoms): 1,719 to 4,421 s each on 16 vCPUs (AMD EPYC, Intel Xeon)."]}